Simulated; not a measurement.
{"formula": "LaB2O4Cl", "space_group": "P-1", "property": "elastic stiffness", "method": {"name": "r²SCAN, from the stresses under strains of about 1% with the atoms relaxed, at 0 K", "program": "dft", "known_error": "In our tests of r²SCAN on semiconductors and insulators without moments, the bulk modulus was typically 6% from the measured one (167 crystals), and the shear modulus 4%, mostly too high (57)."}, "notes": ["The constants are the independent ones, in Voigt's notation, with x along a and y in the plane of a and b.", "The first three moduli are a polycrystal's, as Hill's means of Reuss's and Voigt's bounds, and they give the sound speeds and the Debye temperature. The hydrostatic bulk modulus is a single crystal's, in the limit of zero pressure. The minimum conductivity is Cahill's estimate of what vibrations alone would carry in the same solid fully disordered, at high temperature, and isn't the crystal's.", "An elastically stable crystal can still have unstable vibrations.", "The remaining notes are on the crystal's structure and ground state.", "The gap in r²SCAN is typically 20 to 30% too narrow, by our tests."], "caution": "Some of these results are doubtful; see the notes after them.", "values": {"bulk_modulus_GPa": 78.6, "shear_modulus_GPa": 36.7, "young_modulus_GPa": 95.3, "poisson_ratio": 0.3, "elastically_stable": true, "elastic_constants_GPa": {"C11": 235, "C12": 62.6, "C13": 25.8, "C22": 186, "C23": 31.2, "C33": 104, "C44": 19.2, "C55": 17.4, "C66": 53.3, "C14": 3.1, "C15": 0.4, "C16": 2.9, "C24": -13.4, "C25": -1.6, "C26": -3.8, "C34": 3.5, "C35": 0.1, "C36": 8.9, "C45": 2.7, "C46": 1.7, "C56": -7.4}, "density_g_per_cm3": 3.98, "hydrostatic_bulk_modulus_GPa": 72.4, "bulk_modulus_bounds_GPa": [72.4, 84.9], "shear_modulus_bounds_GPa": [28.4, 45.0], "universal_anisotropy_index": 3.1, "bulk_over_shear_modulus": 2.14, "young_moduli_along_x_y_z_GPa": [208, 151, 94.9], "linear_compressibilities_along_x_y_z_per_TPa": [2.53, 3.17, 8.11], "longitudinal_sound_speed_km_per_s": 5.66, "transverse_sound_speed_km_per_s": 3.04, "mean_sound_speed_km_per_s": 3.39, "debye_temperature_K": 423, "minimum_lattice_thermal_conductivity_W_per_m_K": 1.1}, "structure": {"cell": {"a": 4.238, "b": 6.629, "c": 8.203, "alpha": 82.04, "beta": 89.29, "gamma": 72.12}, "sites": [["La", "2i", 0.2137, 0.0321, 0.2219], ["B", "2i", 0.1662, 0.3502, 0.8539], ["B", "2i", 0.4368, 0.4378, 0.1919], ["O", "2i", 0.0992, 0.4649, 0.1756], ["O", "2i", 0.1617, 0.1547, 0.9201], ["O", "2i", 0.366, 0.7626, 0.7926], ["O", "2i", 0.4773, 0.3752, 0.8199], ["Cl", "2i", 0.1479, 0.2028, 0.543]], "relaxed_in": "r²SCAN", "starting_structure": "a measured one from the Crystallography Open Database"}, "ground_state": {"method": "r²SCAN", "program": "dft", "energy_above_hull_meV_per_atom": 0, "magnetic_order": "none"}, "notes_on_the_results": {"notes": ["The crystal is so anisotropic that its polycrystal's shear modulus, and what follows from that, is only a rough guide."]}, "run_times": {"this_property": ["r²SCAN relaxation in a fixed cell for the elastic constants, 13 runs (16 atoms, 96 k-points): from 12 s (3 steps) to 22 s (5 steps) on 16 vCPUs (AMD EPYC), summing to 3.9 min."]}}